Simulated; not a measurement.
{"formula": "UNi4Al", "space_group": "F-43m", "property": "magnetic ordering temperature, exchange couplings and magnons", "method": {"name": "r²SCAN linear response, with a classical Monte Carlo", "program": "The DFT code and UppASD 6.0.2"}, "notes": ["The spins are turned slightly, with all the electrons free to relax, and the energy is mapped on E = −Σ J e·e over pairs of unit vectors, so a positive J favours parallel spins.", "The response is on a k-mesh of 1,000 points, with 72 empty bands and a smearing of 0.1 eV.", "The Curie–Weiss temperature is much rougher than an ordering temperature, and can have the wrong sign where couplings compete.", "The remaining notes are on the crystal's structure and ground state.", "A partly filled 5f shell has several states in r²SCAN, and a calculation can end in one that is up to 0.1 eV per atom above the lowest, with another gap and another ranking of the magnetic orders. In our tests, r²SCAN's volumes for metals with moments on uranium ran from 4% too small to 7% too large.", "DFT can miss strong correlation in the 5f bands of uranium, so the real states at the Fermi level may be quite different.", "r²SCAN can give a metal moments that are too large, or that the real one lacks, and can choose the wrong order."], "caution": "Some of these results are doubtful; see the notes after them.", "values": {"curie_temperature_K": null}, "structure": {"cell": {"a": 6.848}, "sites": [["U", "4a", 0, 0, 0], ["Ni", "16e", 0.6233, 0.6233, 0.6233], ["Al", "4c", 0.25, 0.25, 0.25]], "relaxed_in": "r²SCAN", "starting_structure": "a calculated one from the Materials Project"}, "ground_state": {"method": "r²SCAN", "program": "dft", "energy_above_hull_meV_per_atom": 57, "magnetic_order": "ferrimagnetic"}, "notes_on_the_results": {"notes": ["Because of the f moments of U, none of the figures below is given as a value.", "In this calculation it is a metal. Its spins are U 1.52 and Ni 0.25 μB, with what they induce around them. Spin–orbit coupling is left out, and the functional describes the f moments of U badly, so what follows may be far from the truth.", "The chief couplings in meV, each with the first atom's number of such neighbours and how their spins lie: Ni–Ni +4.71 (3 at 2.39 Å, parallel), +3.75 (3 at 2.45 Å, parallel), +0.05 (12 at 4.19 Å, parallel), +0.77 (6 at 4.84 Å, parallel), −0.03 (6 at 4.84 Å, parallel); U–Ni −4.37 (12 at 2.84 Å, opposed), +0.30 (12 at 4.43 Å, opposed); U–U −1.01 (12 at 4.84 Å, parallel). They are chosen by strength, number and nearness, and the strongest left out is U–U −1.23 (6 at 6.85 Å, parallel).", "All of one atom's couplings add up to: U +19.8, Ni +42.7 meV. In such a sum each counts as positive where it favours this order. The model fades them out between 7 and 14 Å, and each sum is of the faded ones, though the chief couplings are given whole. Couplings that aren't listed change these sums markedly. In the model, parallel spins lie 18 meV per spin above this order, with the structure held.", "In the model this order is stable against every small turn, so no spiral, canting or other order lies lower.", "In a classical Monte Carlo (UppASD) it orders at 113 K, against 152 K in mean field. Pairs with the small moments of Ni carry 92% of the couplings. Such moments change their size as they turn, which the model leaves out, so the temperatures are rough. The Curie–Weiss temperature is −131 K. In a ferrimagnet the Curie–Weiss temperature describes only the susceptibility far above the transition, and says little about the transition itself.", "Magnons, by UppASD's linear spin-wave theory without anisotropy: their band is 418 meV wide, and the stiffness D of ħω = Dq² is 968 meV Å². That is an exchange stiffness A of 2.5 pJ/m. The higher magnons would be broadened by the electrons' spin flips.", "The remaining notes are on the crystal's structure and ground state.", "The ground state's moments on uranium are the spins alone, without the orbital moments that spin–orbit coupling brings. The real moments on uranium, and their order, may be quite different, and in many such metals they vanish.", "Spin–orbit coupling takes the ground state's density of states at the Fermi level from 0.53 to 0.74 per eV per atom. So large a change may come from a sharp peak, and is then unreliable."]}, "run_times": {"this_property": ["r²SCAN single point (6 atoms, 6×6×6 k-mesh, spin-polarised, light settings): 14 s on 4 vCPUs (AMD EPYC).", "r²SCAN single point with exchange couplings (6 atoms, 10×10×10 k-mesh, spin-polarised): 10 min on 16 vCPUs (AMD EPYC).", "UppASD, classical Heisenberg Monte Carlo temperature scan with the model's ground state and spin waves (5 spins and 1,834 couplings per cell, supercells of some thousands of spins): 41 s on 16 vCPUs (AMD EPYC).", "Together these used 2.9 vCPU-hours."]}}